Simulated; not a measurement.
{"material": "amorphous GeO₂", "defect": "interstitial Na", "method": "These results are calculated by density functional theory, in the hybrid HSE06 unless a key names another functional. The film is modelled by 6 periodic cells, with no surface, which were chosen from 11 for a low energy and a wide gap. First the learned potential PET-MAD-S 1.6 quenched them from the melt at about 60 K/ps, with springs to keep hot anions from pairing. r²SCAN then aged each by keeping whichever of over 100 local disturbances lowered it, and r²SCAN+rVV10 relaxed it to zero stress. Plain r²SCAN then relaxed its atoms once more. Each site is a random hollow of a cell. The film only relaxes about the defect, and isn't melted or annealed with it, so an impurity that was there during growth may be bonded otherwise. The search can move the defect by a bond or more, and to another place at each charge. Our plane-wave PAW DFT code relaxed each charge at fixed volume and spin, first in r²SCAN (500 eV) from distorted starts and from the neighbouring charges' structures, and then in HSE06 (450 eV) from the best of those, at the k-point (¼, ¼, ¼), with Γ too for the band edges. Spin–orbit coupling and zero-point motion are left out. Charged cells have Kumagai and Oba's correction, and vertical levels that of Gake et al., both in our own code, with the film's dielectric constants from perturbation theory in r²SCAN, at Γ in one to three of its cells.", "known_error": "In our tests, mostly on vacancies, H and main-group guests in oxides and nitrides, a site's thermodynamic level in HSE06 moved by 0.05 eV in VASP at the same structures (root mean square), by 0.2 in a cell four times as large, and by 0.2 with 60% more starts, which moved a mean of six sites by 0.1. Most hardly moved, and a few by 1 eV or more. Those starts moved HSE06's vertical levels by 0.4 eV, and formation energies in both HSE06 and r²SCAN by 0.2, apart from two sites in Si₃N₄. Where we compared them, HSE06's gaps of such cells lay from about 1.5 eV under measured ones (SiO₂ and AlN) to about 1 over (Nb₂O₅), so whether a level near an edge is in a real film's gap isn't settled.", "check_against_measurements": "In HSE06, eleven vertical levels in amorphous oxides were 0.9 eV from measured absorption, photoemission and detrapping energies (root mean square), which misses our bar of 0.6, though an absorption also has the attraction that these leave out. The error in a change was 1.2 eV, against 2.1 for predicting none. HSE06's thermodynamic levels in two silicate glasses failed against redox potentials in melts: under 80% of pairs were in order, and changes were worse than predicting none. A melt compensates each charge and these cells don't, and the errors follow the defect's charge, by about 1 eV for each unit.", "definitions": "A level is the Fermi level at which two relaxed charges are equal in energy, whatever barrier lies between them. A vertical level keeps the atoms of its first charge, and has no attraction between electron and hole. Each method's edges are its own highest filled and lowest empty levels of the same cell with nothing added. They can be tail states, and they and the film's own traps can lie on the miscoordinated atoms that a fast quench leaves. U is the level at which a charge gains an electron less that at which it loses one. It is given only at sites where every carrier is on or beside the defect, and the spin on the Na changes in both steps with no bond between anions made or broken, so its mean needn't be the difference of the mean levels. A carrier counts as spread if under about half of it lies in a sphere of 15 atoms' volume. So small a cell can't hold a shallow, hydrogen-like state. A state with no unpaired electron is spin-restricted. Each method has its own state of each charge, which is the lowest that it found, except that one with a spread carrier has to be 0.7 eV lower to count, and one with a carrier trapped elsewhere 0.5 eV. Charges that weren't tried can be lower, as the film itself can trap further carriers. A bond is any contact within 0.45 Å of the covalent radii's sum that no third atom bridges at over 80°. Formation energies have the Fermi level at the method's own valence edge, and exchange atoms with bcc Na. They leave out what the glass itself gained, where undoing the defect shows a gain. If the Na held all the change, its formal valence would be the charge. An atom's spin or share is that in its Voronoi cell.", "charges_tried": ["+1", "0"], "site": "2 of 6", "place_angstrom": [7.98, 0.62, 4.35], "the_host_cells_atoms_by_number_of_bonds_in_r2scan": {"Ge": {"4": 36}, "O": {"2": 72}}, "structure_before_relaxing_made_from_the_r2scan_host": {"lattice_angstrom": [[11.994, -0.055, -0.457], [-0.064, 13.009, -0.021], [-0.457, 0.013, 11.754]], "positions_angstrom": {"Ge1": [7.3, 2.34, 7.74], "Ge2": [1.09, 11.44, 0.11], "Ge3": [5.47, 3.15, 1.85], "Ge4": [3.83, 7.28, 7.82], "Ge5": [9.53, 8.63, 2.75], "Ge6": [8.11, 8.25, 7.25], "Ge7": [3.83, 7.45, 4.79], "Ge8": [6.72, 4.62, 4.1], "Ge9": [0.98, 6.2, 7.11], "Ge10": [3.81, 0.71, 3.23], "Ge11": [1.48, 1.6, 10.77], "Ge12": [1.47, 12.85, 5.11], "Ge13": [7.43, 9.04, 10.18], "Ge14": [3.12, 9.73, 11.31], "Ge15": [3.67, 4.79, 3.41], "Ge16": [11.74, 3.31, 0.39], "Ge17": [9.01, 2.86, 5.45], "Ge18": [10.55, 12.72, -0.31], "Ge19": [7.4, 6.18, 11.47], "Ge20": [8.37, 11.04, 0.94], "Ge21": [4.8, 7.33, 10.65], "Ge22": [1.98, 1.33, 7.74], "Ge23": [4.63, 1.23, 11.28], "Ge24": [10.37, 5.74, 1.64], "Ge25": [10.98, 8.35, 5.73], "Ge26": [3.99, 10.48, 8.29], "Ge27": [5.05, 0.28, 8.36], "Ge28": [9.55, 2.2, 9.81], "Ge29": [11.16, 3.31, 3.51], "Ge30": [7.72, 5.34, 8.5], "Ge31": [1.89, 3.65, 5.6], "Ge32": [5.19, 11.58, 1.57], "Ge33": [1.78, 9.92, 6.02], "Ge34": [0.87, 13.34, 2.28], "Ge35": [10.55, 4.41, 7.74], "Ge36": [6.94, 7.78, 4.35], "O37": [7.86, 2.24, 9.4], "O38": [2.5, 1.13, 2.12], "O39": [5.7, 6.48, 11.89], "O40": [-1.41, 2.97, 9.07], "O41": [10.24, 8.97, 4.3], "O42": [6.8, 4.12, 2.42], "O43": [7.4, 3.29, 4.96], "O44": [4.49, 12.12, 3.08], "O45": [7.03, 4.07, 7.52], "O46": [4.67, 12.85, 0.51], "O47": [6.0, 2.44, 0.37], "O48": [1.86, 9.96, -0.32], "O49": [9.89, 4.22, 6.12], "O50": [8.22, 7.65, 10.91], "O51": [9.85, 2.27, 4.05], "O52": [0.22, 9.52, 6.7], "O53": [3.33, 0.41, 8.34], "O54": [7.82, 8.27, 2.91], "O55": [1.02, 1.81, 9.09], "O56": [7.39, 8.74, 5.74], "O57": [11.37, 11.22, -0.68], "O58": [2.59, 8.61, 5.21], "O59": [0.21, 3.27, 5.37], "O60": [2.58, 3.56, 4.01], "O61": [3.15, 2.06, 10.89], "O62": [9.46, 5.46, 8.6], "O63": [4.46, 10.11, 1.01], "O64": [5.26, 8.08, 3.99], "O65": [5.27, 11.62, 7.91], "O66": [11.98, 2.78, 2.06], "O67": [4.09, 4.27, 1.8], "O68": [0.99, 0.32, 6.7], "O69": [3.06, 6.42, 3.59], "O70": [5.6, 0.65, 9.97], "O71": [11.61, 5.08, 0.57], "O72": [0.65, 2.89, 11.63], "O73": [2.58, 10.77, 7.31], "O74": [4.51, 8.89, 7.85], "O75": [4.41, 6.71, 6.28], "O76": [2.59, 2.71, 6.87], "O77": [0.31, 13.44, 3.92], "O78": [5.04, 4.74, 4.51], "O79": [6.9, 11.31, 1.81], "O80": [9.74, 2.93, 11.39], "O81": [2.06, 7.32, 7.94], "O82": [3.62, 10.73, 9.97], "O83": [7.93, 9.41, 8.55], "O84": [9.83, 8.08, 7.01], "O85": [5.72, 8.79, 10.31], "O86": [9.55, 10.11, 1.82], "O87": [4.5, 6.4, 9.18], "O88": [2.08, 5.3, 6.12], "O89": [3.26, 7.99, 11.12], "O90": [7.21, 6.86, 7.81], "O91": [7.19, 5.08, 10.13], "O92": [11.65, 13.74, 0.64], "O93": [10.46, 4.89, 3.18], "O94": [1.53, 11.14, 4.8], "O95": [1.25, 11.67, 1.85], "O96": [-2.0, 0.58, 10.39], "O97": [11.81, 6.82, 5.54], "O98": [8.61, 1.74, 6.73], "O99": [5.07, 1.9, 3.04], "O100": [8.75, 5.49, 1.02], "O101": [12.15, 5.08, 7.77], "O102": [1.73, 12.87, -0.7], "O103": [9.11, 12.6, 0.67], "O104": [3.1, 0.61, 4.83], "O105": [7.48, 6.12, 4.56], "O106": [7.74, 10.5, 11.05], "O107": [5.89, 1.41, 7.34], "O108": [10.54, 7.45, 1.95], "Na109": [7.98, 0.62, 4.35]}}, "gap_in_hse06_ev": 5.3, "gap_in_r2scan_ev": 4.03, "levels": [{"charges": "+1/0", "above_valence_edge_in_hse06_ev": null, "below_conduction_edge_in_hse06_ev": null, "notes_on_hse06": ["Here there is no value, as a carrier is spread over the cell at charge 0."]}], "states_in_hse06": [{"charge": "+1", "unpaired_electrons": 0, "lowest_of_the_charges_tried_at_fermi_levels": "throughout the gap", "formation_energy_in_r2scan_ev": -5.43, "correction_included_in_hse06_ev": 0.36, "bonds_of_the_added_Na": "O at 2.26, O at 2.30, O at 2.45, O at 2.56, O at 2.56 Å", "other_minima": [{"uncorrected_energy_over_this_in_hse06_ev": 0.06, "unpaired_electrons": 0}], "unpaired_electrons_tried_in_either_method": [0], "starts": {"HSE06": 2, "r²SCAN": 7}, "largest_force_ev_per_angstrom": 0.05, "relaxed_positions_of_atoms_that_moved_over_0.15_angstrom": {"Ge28": [9.7, 2.16, 9.72], "Na109": [8.01, 3.22, -0.01]}}, {"charge": "0", "unpaired_electrons": 1, "carriers": "some spread over the cell", "bonds_of_the_added_Na": "O at 2.27, O at 2.30, O at 2.46, O at 2.54, O at 2.59 Å", "atoms_with_most_spin": [{"atom": "Ge24", "spin": 0.03, "from_the_added_atom_angstrom": 3.9, "bonds": "O at 1.74, O at 1.76, O at 1.76, O at 1.78 Å"}], "unpaired_electrons_tried_in_either_method": [1], "starts": {"HSE06": 2, "r²SCAN": 15}, "largest_force_ev_per_angstrom": 0.028, "relaxed_positions_of_atoms_that_moved_over_0.15_angstrom": {"Ge28": [9.69, 2.17, 9.71], "O105": [7.47, 6.15, 4.41], "Na109": [8.04, 3.24, 0.03]}}]}